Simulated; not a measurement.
{"formula": "Pt2ZnIn", "space_group": "I4/mmm", "property": "plasma frequency and Fermi velocity", "method": {"name": "r²SCAN", "program": "The DFT code and BoltzTraP2 26.3.1", "known_error": "In our tests on 28 metals, its plasma frequencies missed the measured ones by 13% in the median and were mostly too high, most of all in the magnets Fe and FeSn, at 1.7 and 2.6 times the measured."}, "notes": ["BoltzTraP2 interpolated the bands from 301 irreducible k-points. The sums over the Fermi surface are at 300 K, without spin–orbit coupling. The plasma frequency is Drude's, unscreened. All electrons are taken to have one mean free path λ, which isn't calculated. Correlations that make electrons heavier are left out."], "structure": {"cell": {"a": 4.102, "c": 7.548}, "sites": [["Pt", "4d", 0, 0.5, 0.25], ["Zn", "2a", 0, 0, 0], ["In", "2b", 0, 0, 0.5]], "relaxed_in": "r²SCAN", "starting_structure": "a calculated one from the Alexandria database"}, "values": {"plasma_frequency_eV": 7.33, "rms_fermi_velocity_1e5_m_per_s": 12.1, "resistivity_times_mean_free_path_1e-16_ohm_m2": 11.6, "lowest_plasma_frequency_eV": 6.16, "highest_plasma_frequency_eV": 9.24, "resistivity_times_mean_free_path_along_best_axis_1e-16_ohm_m2": 7.38, "resistivity_times_mean_free_path_along_worst_axis_1e-16_ohm_m2": 16.3}, "ground_state": {"method": "r²SCAN", "program": "dft", "energy_above_hull_meV_per_atom": 85, "magnetic_order": "none"}, "notes_on_the_results": {"notes": ["The plasma frequency is 6.16 eV in the ab plane and 9.24 along c, with a root mean square of 7.33. On their own k-mesh, these sums have 0.22 states per eV and atom at the Fermi level.", "The resistivity times λ is 16.3 × 10⁻¹⁶ Ω m² in the ab plane and 7.38 along c, with a harmonic mean of 11.6."]}, "run_times": {"this_property": ["r²SCAN single point with band energies, 3 runs (4 atoms, 800 k-points): from 13 s (bands at 114 k-points) to 19 s (bands at 320 k-points) on 4 vCPUs (Intel Xeon), summing to 50 s.", "BoltzTraP2, band interpolation and Boltzmann transport, 2 runs (4 atoms, 4 bands): 7 s (301 irreducible k-points) and 8 s (114 irreducible k-points) on 4 vCPUs (AMD EPYC).", "Together these used 4.3 vCPU-minutes."]}}